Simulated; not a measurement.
{"formula": "ZnFe2O4", "space_group": "Fd-3m", "property": "the optical frequencies, with the atoms that move in each", "method": {"name": "lattice dynamics at Γ, starting from the crystal as relaxed in HSE06", "program": "our DFT code", "run_in": "HSE06", "as_run": ["Our DFT code calculated the vibrations at Γ by perturbation theory in HSE06, for the relaxed crystal, in its magnetic order. The force constants come from a coarser k-mesh than usual, on which soft polar vibrations come out too soft."], "in_general": "The harmonic frequencies at the zone centre of the primitive cell are calculated in the ground state's own method and magnetic order, for a metal or an insulator. They leave out the longitudinal shift, anharmonicity and the rest of the zone, so they can't show that a crystal is stable. Against 15 or more crystals' measurements, r²SCAN's and HSE06's highest frequency was typically 2 or 3% off, more if soft. Our DFT code gives the force constants, or VASP the forces on displaced atoms, from which our own scripts take them. The scripts impose the crystal's symmetry and the acoustic sum rule, and find the modes."}, "notes": ["Our DFT code calculated the vibrations at Γ by perturbation theory in HSE06, for the relaxed crystal, in its magnetic order. The force constants come from a coarser k-mesh than usual, on which soft polar vibrations come out too soft."], "values": {"lowest_optical_vibration_at_Γ_in_cm⁻¹": 125, "highest_vibration_at_Γ_without_the_longitudinal_shift_in_cm⁻¹": 679}, "structure": {"origin_choice": 2, "cell": {"a": 8.445}, "sites": [["Zn", "8a", 0.125, 0.125, 0.125], ["Fe", "16d", 0.5, 0.5, 0.5], ["O", "32e", 0.2604, 0.2604, 0.2604]], "relaxed_in": "HSE06", "starting_structure": "a measured one from the Crystallography Open Database"}, "notes_on_the_results": {"notes": ["Optical vibrations at Γ in cm⁻¹, each with the element that has the largest share of its kinetic energy: 125 (×3, 93% Fe), 171 (×3, 54% Zn), 179 (×3, 95% Zn), 213 (×2, 100% Fe), 303 (×3, 48% O), 330 (×3, 100% O), 354 (×2, 100% O), 360 (×3, 58% Fe), 364 (×3, 93% O), 430 (97% Fe), 455 (×3, 96% O), 490 (×2, 100% O), 527 (×3, 84% O), 587 (×3, 99% O), 648 (97% O), 679 (100% O). In a polar crystal these are the transverse frequencies.", "Each element's frequency in cm⁻¹, if one of its atoms moved in every primitive cell, all in step, with the other atoms held, as a root mean square over sites and directions: Zn 200, Fe 267 and O 452. The root mean square of all the frequencies at Γ, with the three acoustic ones as zero, is 378 cm⁻¹."]}, "run_times": {"this_calculation": ["Our DFT code, HSE06 DFPT Γ-point phonons with their ground state (14 atoms, 3×3×3 k-mesh, spin-polarised): 5.6 min on 16 vCPUs (Intel Xeon)."]}}